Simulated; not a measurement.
{"formula": "Cu3PSe4", "space_group": "Pmn2_1", "property": "point defect", "of": {"defect": "Br on Se's site", "site": ["Se", "4b", 0.2427, 0.6639, 0.6168]}, "method": {"name": "r²SCAN supercell at one k-point, searched from several starting structures in PBEsol, corrected for its size, and set against HSE06's band edges", "program": "VASP 6.6.1, with our DFT code for the band edges and the permittivity, and pydefect 0.10.1 for the correction", "known_error": "Twenty donors' levels were 0.15 eV from measured ones on average, but the seven deeper than 0.1 eV were 0.4 off and the worst 1.4; formation energies were 0.5 eV off for Schottky and Frenkel pairs, nearly all in halides, and a like calculation of neutral oxygen vacancies was 0.8 eV off."}, "notes": ["Br₂ is taken as no richer than at 1000 K and 1 bar, and all else is at 0 K.", "Only the nearest neighbours are listed, so longer bonds may be left out.", "The remaining notes are on the crystal's structure and ground state.", "r²SCAN puts Cu's and Ag's filled d levels too high, so such a compound's gap is typically 0.6 to 1.1 eV too narrow, and can close."], "caution": "Some of these results are doubtful; see the notes after them.", "values": {"host_band_gap_eV": 1.06, "stable_charges": null, "transition_levels": [{"charges": "0/-1", "above_valence_band_eV": null, "below_conduction_band_eV": null}], "formation_energy_with_fermi_level_at_valence_band_top_eV": {"0": null, "-1": 1.84}, "formation_energy_with_fermi_level_in_mid_gap_eV": null, "growth_for_these_energies": {"favours_the_defect": "most", "chemical_potentials_from_elements_at_0_K_eV": {"Br": -1.08, "Se": -0.25}, "in_equilibrium_with": ["Br₂ gas at 1000 K and 1 bar", "solid CuSe from our own calculations", "solid CuP₂ from the Materials Project"]}}, "structure": {"cell": {"a": 7.675, "b": 6.668, "c": 6.377}, "sites": [["Cu", "2a", 0, 0.1539, 0], ["Cu", "4b", 0.2465, 0.3242, 0.4897], ["P", "2a", 0, 0.8275, 0.4989], ["Se", "2a", 0, 0.1453, 0.623], ["Se", "2a", 0, 0.8214, 0.1423], ["Se", "4b", 0.2427, 0.6639, 0.6168]], "relaxed_in": "r²SCAN", "starting_structure": "a measured one from the Crystallography Open Database"}, "ground_state": {"method": "r²SCAN", "program": "our DFT code", "energy_above_hull_meV_per_atom": 0, "magnetic_order": "none"}, "notes_on_the_results": {"notes": ["Charges from +1 to −1 were calculated, in a supercell of 64 atoms whose images lie 12.0 Å apart. There, at one mean-value k-point, away from Γ, VASP relaxed ten defect structures with PBEsol, and then, with r²SCAN, the best at each charge that the defect held. A relaxation stops, often at its first step in the second functional, once it is predicted to gain under 4 meV more in the first or 8 meV in the second, and that gain is counted. One that runs out of steps may have up to 50 meV left. The size correction (after Kumagai and Oba) uses a static permittivity of 12.3 to 13.1 by axis, from our DFT code's perturbation theory with r²SCAN. That functional gives this crystal a direct gap of only 0.34 eV, so the permittivity is a rough one, from a coarse k-mesh that avoids the points of high symmetry. Of three sites it is on the one that is lowest at a charge of +1, by 0.30 and 0.45 eV in PBEsol. Its other charges were started only there, and on another site its levels may differ.", "Aligned by the mean electrostatic potential, HSE06's valence-band top lies 0.53 eV below r²SCAN's, and its conduction-band bottom 0.20 eV above r²SCAN's, whose gap is 0.34 eV with the supercell's settings. Unless it is said below, a deep level stays put while those edges move, so its depth changes by that edge's shift.", "At a charge of −1, it has 3 Cu at 2.45 to 2.54 Å, where Se had 1 P at 2.29 Å and 3 Cu at 2.38 to 2.44 Å, and lies 0.8 Å off the site.", "By a count of its electrons it could be a donor, but no run at a positive charge gave a state that is counted. r²SCAN's valence band lies above HSE06's, and may cover a donor level. So any level near that band may be wrong, and a positive charge may be stable. The hole at a charge of 0 may then be deep, so that charge's energy and levels aren't settled. That charge may be the lowest in mid-gap, so the energy there isn't settled.", "These numbers aren't settled, and are only for information. The charges that came out stable are 0 and −1. With the Fermi level at the valence-band top, the formation energy came out at 1.80 eV at a charge of 0. Counted from the valence-band top, the runs put the level (0/−1) at 0.04 eV. In mid-gap the formation energy came out at 1.31 eV."]}, "run_times": {"this_property": ["Our DFT code, r²SCAN single point (16 atoms, 36 k-points): 10 s on 4 vCPUs (AMD EPYC).", "Our DFT code, HSE06 single point with band energies (16 atoms, 54 k-points, bands at 3 k-points): 4.8 min on 16 vCPUs (AMD EPYC).", "Our DFT code, r²SCAN single point with band energies (16 atoms, 64 k-points, bands at 4 k-points): 28 s on 4 vCPUs (AMD EPYC).", "Our DFT code, r²SCAN DFPT permittivity and Born charges with their ground state (16 atoms, 36 k-points): 5.7 min on 16 vCPUs (AMD EPYC).", "Our DFT code, r²SCAN DFPT Γ-point phonons with their ground state (16 atoms, 36 k-points): 51 min on 16 vCPUs (AMD EPYC).", "pydefect, finite-size charge corrections, 9 runs: 2 s each on 4 vCPUs (AMD EPYC), summing to 18 s.", "Its runs, timed or not, include those on the perfect crystal, and any on an element, but not those behind its hull of competing phases."]}}